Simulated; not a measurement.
{"formula": "La4MgIr", "space_group": "F-43m", "property": "a calculation that gave no result", "of": {"calculation": "the Boltzmann equation for a metal", "settings": {"spin-orbit": true, "functional": "PBEsol"}}, "method": {"name": "An attempt at harmonic phonons and their coupling to the electrons by linear response in PBEsol, with spin–orbit coupling, and then at the Boltzmann equation", "program": "dft"}, "structure": {"cell": {"a": 14.417}, "sites": [["La", "16e", 0.0949, 0.0949, 0.0949], ["La", "24f", 0.3098, 0, 0], ["La", "24g", 0.5615, 0.25, 0.25], ["Mg", "16e", 0.3278, 0.3278, 0.3278], ["Ir", "16e", 0.891, 0.891, 0.891]], "relaxed_in": "r²SCAN", "starting_structure": "a calculated one from the Materials Project"}, "ground_state": {"method": "r²SCAN", "program": "dft", "energy_above_hull_meV_per_atom": 0, "magnetic_order": "none"}, "notes_on_the_results": {"notes": ["It was stopped before it finished."]}, "run_times": {"this_calculation": ["PBEsol single point, 2 runs (24 atoms): 13 s (16 k-points) and 31 s (5×5×5 k-mesh) on 4 vCPUs (Intel Xeon).", "PBEsol relaxation (24 atoms, 4×4×4 k-mesh, 5 steps): 24 s on 16 vCPUs (Intel Xeon).", "PBEsol+SOC DFPT electron–phonon coupling with its ground state, Boltzmann resistivity and Eliashberg equations, unfinished (24 atoms, 32 k-points, 4-point q-mesh): 20 h on 60 vCPUs (Intel Xeon).", "Together these used 1200 vCPU-hours."]}}